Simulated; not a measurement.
{"material": "amorphous SiO₂/largely crystalline HfO₂ with an oxide layer of 75% Pa and 25% Eu", "family": "dipole layers between amorphous silica and largely crystalline hafnia", "design": {"dopant": "Pa", "codopant": "Eu", "share": 25}, "added_cations_1e14_per_cm2": {"Eu": 1.81, "Pa": 5.44}, "method": "Learned potentials made this structure. NEP89 quenched the two films, and PET-MAD relaxed them, and then, with every mass set to 25 u, melted the middle of the stack at 5000 K, held it at 3200 K for 4.5 ps, cooled it to 1400 K in 9 ps and then to 100 K, and relaxed it. r²SCAN in VASP at 420 eV (PAW, Γ point, dipole correction) then relaxed it for up to 12 steps, towards 0.12 eV/Å. Atoms tagged 0 stayed where the potentials put them, and those tagged 2 moved as one body. A threshold shift is the vacuum step of a blank, which is the same stack with a layer of HfO₂, less this stack's. The learned potential is poor for open 4f shells, so it melted Y in place of Eu, and only the DFT relaxation tells the two apart. There Eu is trivalent, with its 4f electrons held in the core, so their levels are left out of the gap. Our DFT code has no PAW file of Eu, Gd or Yb with 4f in the core, so VASP calculated these cells. The undoped ones are our DFT code's.", "check_against_measurements": "This method missed its check: for six elements, differences between mean shifts were 0.32 V off, where 0.25 was allowed and predicting no change gives 0.44. That supports a large change's direction, and not its size. The other quantities are unchecked. No measured shift was compared for Eu. No measured shift was compared for Pa.", "limits": "There is no silicon channel, gate metal or fixed charge, and the layer was put at the interface by hand. The potentials have no explicit long-range electrostatics. PET-MAD's energies favour large dipoles more than r²SCAN's do, so it probably exaggerates differences between layers. The slab's free faces can set its gap. The melt's height is fixed by an assumed volume for each oxide, which the added thickness mostly repeats.", "note": "This is one small glass. Its step scatters from glass to glass by 0.6 to 1.2 V, depending on the layer, so only the mean of many is a prediction. A state's shares are of its weight inside VASP's PAW spheres, and another division would give other shares.", "zero_of_the_shifts": "The blank only adds HfO₂ to HfO₂, which should shift nothing, yet its vacuum step lies 0.26 ± 0.05 V from that of the stack with no layer, for an unknown cause. So the zero of these shifts is unsure by about that much, and those from the blank were mostly more negative than the measured ones.", "threshold_shift_of_all_cells_V": {"mean": -0.34, "standard_error": 0.055, "cells": 128, "mean_from_the_stack_with_no_layer": -0.075}, "r2SCAN": {"vacuum_step_hafnia_less_silica_eV": -0.89, "slab_gap_eV": 2.653, "highest_filled_state_shares": {"Si": 0.0, "O": 0.94, "Hf": 0.06, "Pa": 0.0, "Eu": 0.0}, "lowest_empty_state_shares": {"Si": 0.0, "O": 0.02, "Hf": 0.0, "Pa": 0.98, "Eu": 0.0}, "threshold_shift_V": -0.654, "largest_force_left_eV_per_angstrom": 0.113, "dopants": {"Eu": {"effective_coordination_number": 5.83, "oxygen_bond_angstrom": 2.345, "share_of_its_oxygens_on_Si": 0.31, "share_of_its_oxygens_on_Hf": 0.85}, "Pa": {"effective_coordination_number": 5.45, "oxygen_bond_angstrom": 2.173, "share_of_its_oxygens_on_Si": 0.21, "share_of_its_oxygens_on_Hf": 0.71}}, "Si_O_Si_bridges": 43, "oxygens_on_one_Si": 11, "O_O_bonds": 0}, "structure_from_the_learned_potentials": {"cell_angstrom": [10.5, 10.5, 29.0], "elements": "Si O Si Si Si O O O O Si O O Si O O O O O Si O O Si O O Si Si O Si O Si O O O O Si O O Si O Si O O O Si Si O Si Si Si O Si O O O Si O O O O O O O O Si O O O O O Si O O Hf O Hf O O O O O O Hf O O O Hf Hf O Hf O O Hf Hf Hf O O Hf O Hf O O Hf Hf Hf O Hf O O O Hf O O Hf Hf Hf O O O O O O Hf O O Hf O O O O O O O O O O Hf O O Hf Hf O O O O O O Pa O O Eu O O Eu O O O O O O Pa Pa O Pa O Pa O O O Pa O", "tags": "00001001110001000001110011011001110110111000011011000011100110111100100022121212221221212222211121112112212222112212212112211122222111111211111111111111111111111111111111", "positions_angstrom": [[8.664, 9.329, 6.064], [10.185, 8.838, 6.004], [7.684, 6.596, 5.918], [7.259, 2.282, 8.343], [7.607, 9.079, 11.47], [2.057, 10.131, 5.986], [5.978, 1.662, 7.55], [3.856, 5.053, 18.948], [2.99, 5.562, 11.369], [2.769, 2.349, 8.95], [9.453, 3.037, 5.071], [3.985, 9.291, 7.461], [4.941, 5.082, 6.091], [10.13, 10.478, 9.343], [10.035, 4.465, 7.32], [1.264, 8.725, 8.049], [8.048, 9.364, 7.584], [1.68, 3.224, 8.117], [7.469, 8.053, 8.384], [3.772, 0.239, 11.852], [3.603, 7.228, 9.277], [2.27, 0.521, 11.322], [6.226, 5.941, 5.574], [8.746, 0.332, 5.454], [5.266, 4.333, 8.99], [4.092, 6.45, 10.611], [8.416, 2.32, 7.228], [9.116, 0.84, 10.3], [4.112, 3.23, 9.198], [5.539, 1.998, 6.004], [4.389, 0.881, 5.734], [0.76, 6.624, 12.053], [10.365, 7.845, 9.971], [7.776, 1.309, 9.51], [3.386, 0.126, 6.775], [2.207, 1.84, 10.364], [0.548, 5.19, 9.718], [2.026, 5.938, 5.938], [6.213, 9.622, 12.072], [4.628, 9.281, 11.762], [6.759, 3.706, 8.926], [6.88, 1.986, 5.081], [7.811, 8.13, 5.316], [4.512, 8.522, 8.762], [0.859, 4.606, 8.234], [9.741, 2.179, 10.958], [5.242, 10.222, 16.4], [1.22, 8.806, 6.428], [1.937, 5.606, 12.636], [5.308, 5.358, 10.269], [9.922, 4.499, 5.691], [8.8, 5.603, 5.295], [1.813, 5.718, 7.539], [5.887, 7.891, 8.243], [10.412, 6.385, 10.664], [0.034, 1.268, 17.994], [3.816, 8.804, 13.275], [4.932, 5.23, 7.694], [3.539, 5.602, 5.472], [1.81, 9.664, 10.472], [3.694, 10.41, 16.916], [0.9, 5.006, 5.174], [4.662, 9.445, 10.05], [0.642, 9.193, 9.466], [7.643, 8.281, 10.008], [8.973, 5.723, 11.049], [4.967, 3.49, 5.78], [1.839, 7.519, 5.685], [8.087, 7.937, 12.549], [8.409, 1.913, 5.657], [7.998, 6.759, 7.532], [3.024, 1.074, 8.018], [6.336, 5.097, 22.404], [7.448, 3.347, 22.113], [4.866, 6.683, 19.736], [10.169, 10.345, 21.916], [6.007, 6.557, 13.891], [7.778, 1.598, 23.927], [10.126, 9.352, 14.645], [4.969, 1.595, 23.879], [10.168, 3.34, 21.911], [3.672, 10.344, 23.502], [8.788, 5.474, 13.744], [2.2, 10.344, 22.11], [7.449, 10.349, 22.114], [9.866, 10.496, 16.451], [1.084, 1.594, 22.392], [8.279, 9.02, 16.452], [1.086, 8.594, 22.395], [2.528, 8.595, 23.925], [2.527, 1.597, 23.918], [8.924, 3.344, 23.5], [1.086, 5.093, 22.393], [4.952, 3.44, 19.731], [7.754, 6.247, 16.247], [6.076, 8.548, 20.2], [6.337, 8.599, 22.402], [0.835, 8.555, 20.27], [0.104, 6.741, 19.648], [8.5, 10.342, 19.14], [4.92, 10.347, 21.919], [6.222, 4.906, 16.673], [4.238, 7.4, 14.704], [8.923, 10.347, 23.502], [7.78, 5.096, 23.929], [9.505, 5.035, 16.558], [10.222, 1.595, 23.872], [4.97, 5.096, 23.878], [2.198, 6.844, 22.111], [6.334, 1.598, 22.402], [5.996, 10.349, 17.922], [2.61, 8.192, 15.782], [3.672, 6.844, 23.503], [3.67, 3.344, 23.502], [7.224, 2.288, 15.222], [10.167, 6.843, 21.912], [4.97, 8.594, 23.875], [9.767, 5.121, 18.487], [2.527, 5.094, 23.924], [4.409, 5.87, 16.217], [8.796, 2.273, 13.984], [8.926, 6.845, 23.503], [7.78, 8.601, 23.929], [6.099, 1.604, 20.172], [7.452, 1.638, 18.579], [0.748, 4.366, 15.882], [4.919, 6.845, 21.918], [10.222, 5.093, 23.868], [4.919, 3.345, 21.92], [2.199, 3.346, 22.107], [10.222, 8.59, 23.871], [0.918, 5.079, 20.382], [6.12, 6.685, 18.19], [0.827, 1.631, 20.346], [8.068, 3.683, 16.504], [0.074, 10.373, 19.614], [6.036, 5.08, 20.362], [7.448, 6.848, 22.119], [10.49, 3.384, 19.688], [2.224, 8.639, 17.693], [1.501, 3.536, 18.292], [3.726, 8.235, 19.0], [3.299, 3.199, 16.423], [7.417, 3.84, 12.136], [5.418, 8.712, 15.842], [0.184, 9.176, 17.748], [9.566, 3.577, 12.565], [6.07, 3.292, 18.048], [5.774, 0.886, 15.439], [1.796, 9.769, 14.148], [8.651, 2.771, 19.506], [8.777, 7.469, 19.384], [4.394, 10.358, 19.697], [4.898, 7.482, 11.548], [6.018, 3.844, 15.048], [8.65, 10.303, 11.457], [1.309, 0.639, 12.595], [3.656, 1.963, 19.195], [2.728, 6.11, 13.943], [8.752, 7.661, 14.809], [7.364, 8.477, 18.386], [8.186, 1.16, 16.668], [7.083, 5.857, 12.285], [10.242, 6.817, 15.802], [2.276, 1.654, 17.513], [1.246, 0.614, 15.794], [1.104, 4.204, 12.791], [2.143, 10.353, 18.913], [2.468, 5.044, 16.878], [1.538, 6.744, 18.12]]}, "structure_after_r2SCAN": {"cell_angstrom": [10.5, 10.5, 29.0], "elements": "Si O Si Si Si O O O O Si O O Si O O O O O Si O O Si O O Si Si O Si O Si O O O O Si O O Si O Si O O O Si Si O Si Si Si O Si O O O Si O O O O O O O O Si O O O O O Si O O Hf O Hf O O O O O O Hf O O O Hf Hf O Hf O O Hf Hf Hf O O Hf O Hf O O Hf Hf Hf O Hf O O O Hf O O Hf Hf Hf O O O O O O Hf O O Hf O O O O O O O O O O Hf O O Hf Hf O O O O O O Pa O O Eu O O Eu O O O O O O Pa Pa O Pa O Pa O O O Pa O", "tags": "00001001110001000001110011011001110110111000011011000011100110111100100022121212221221212222211121112112212222112212212112211122222111111211111111111111111111111111111111", "positions_angstrom": [[8.664, 9.329, 6.064], [10.185, 8.838, 6.004], [7.684, 6.596, 5.918], [7.259, 2.282, 8.343], [7.645, 9.072, 11.438], [2.057, 10.131, 5.986], [5.978, 1.662, 7.55], [4.094, 4.751, 18.797], [3.034, 5.506, 11.269], [2.78, 2.35, 8.941], [9.453, 3.037, 5.071], [3.985, 9.291, 7.461], [4.941, 5.082, 6.091], [10.12, 10.467, 9.274], [10.035, 4.465, 7.32], [1.264, 8.725, 8.049], [8.048, 9.364, 7.584], [1.68, 3.224, 8.117], [7.469, 8.053, 8.384], [3.667, 0.077, 11.977], [3.608, 7.219, 9.256], [2.24, 0.508, 11.315], [6.226, 5.941, 5.574], [8.746, 0.332, 5.454], [5.28, 4.31, 8.96], [4.133, 6.423, 10.559], [8.416, 2.32, 7.228], [9.128, 0.829, 10.246], [4.136, 3.212, 9.177], [5.539, 1.998, 6.004], [4.389, 0.881, 5.734], [0.871, 6.632, 12.017], [10.37, 7.853, 9.976], [7.756, 1.286, 9.499], [3.386, 0.126, 6.775], [2.292, 1.832, 10.378], [0.601, 5.194, 9.716], [2.026, 5.938, 5.938], [6.249, 9.644, 11.998], [4.674, 9.216, 11.772], [6.784, 3.718, 8.893], [6.88, 1.986, 5.081], [7.811, 8.13, 5.316], [4.512, 8.522, 8.762], [0.859, 4.606, 8.234], [9.786, 2.178, 10.839], [5.465, 9.981, 16.282], [1.22, 8.806, 6.428], [2.016, 5.541, 12.561], [5.35, 5.33, 10.234], [9.922, 4.499, 5.691], [8.8, 5.603, 5.295], [1.813, 5.718, 7.539], [5.887, 7.891, 8.243], [10.48, 6.392, 10.651], [0.27, 1.026, 17.882], [4.028, 8.64, 13.28], [4.932, 5.23, 7.694], [3.539, 5.602, 5.472], [1.799, 9.666, 10.446], [3.92, 10.176, 16.799], [0.9, 5.006, 5.174], [4.625, 9.441, 10.066], [0.632, 9.196, 9.445], [7.657, 8.243, 10.0], [9.051, 5.709, 11.008], [4.967, 3.49, 5.78], [1.839, 7.519, 5.685], [8.113, 7.911, 12.497], [8.409, 1.913, 5.657], [7.998, 6.759, 7.532], [3.024, 1.074, 8.018], [6.583, 4.788, 22.234], [7.694, 3.038, 21.944], [5.087, 6.389, 19.615], [10.416, 10.035, 21.746], [6.152, 6.394, 13.797], [8.025, 1.288, 23.758], [10.263, 9.172, 14.526], [5.216, 1.285, 23.71], [10.415, 3.03, 21.742], [3.918, 10.035, 23.333], [8.795, 5.403, 13.567], [2.446, 10.034, 21.941], [7.696, 10.04, 21.944], [10.054, 10.298, 16.351], [1.331, 1.285, 22.223], [8.483, 8.865, 16.322], [1.333, 8.285, 22.225], [2.774, 8.286, 23.755], [2.774, 1.288, 23.749], [9.17, 3.035, 23.331], [1.333, 4.784, 22.224], [5.227, 3.135, 19.566], [7.97, 6.168, 16.209], [6.316, 8.206, 20.019], [6.584, 8.289, 22.232], [1.056, 8.253, 20.104], [0.295, 6.434, 19.546], [8.742, 10.056, 18.934], [5.167, 10.038, 21.75], [6.473, 4.723, 16.561], [4.392, 7.185, 14.676], [9.17, 10.037, 23.332], [8.027, 4.786, 23.76], [9.741, 4.929, 16.459], [10.468, 1.286, 23.702], [5.217, 4.786, 23.708], [2.445, 6.535, 21.942], [6.58, 1.288, 22.233], [6.25, 10.091, 17.788], [2.812, 7.964, 15.72], [3.919, 6.534, 23.334], [3.916, 3.035, 23.333], [7.379, 2.118, 15.127], [10.413, 6.534, 21.742], [5.217, 8.285, 23.705], [9.976, 4.842, 18.382], [2.774, 4.785, 23.754], [4.614, 5.639, 16.091], [8.805, 2.142, 13.757], [9.173, 6.535, 23.333], [8.027, 8.291, 23.759], [6.346, 1.339, 20.032], [7.692, 1.327, 18.465], [0.962, 4.195, 15.839], [5.166, 6.535, 21.749], [10.468, 4.783, 23.699], [5.166, 3.035, 21.75], [2.446, 3.037, 21.937], [10.469, 8.28, 23.701], [1.147, 4.772, 20.229], [6.315, 6.376, 18.066], [1.063, 1.331, 20.188], [8.316, 3.611, 16.244], [0.29, 10.078, 19.477], [6.259, 4.782, 20.203], [7.695, 6.539, 21.949], [10.717, 3.08, 19.553], [2.388, 8.346, 17.603], [1.753, 3.259, 18.186], [3.915, 7.885, 18.856], [3.478, 2.933, 16.343], [7.488, 3.834, 11.96], [5.662, 8.455, 15.766], [0.401, 8.956, 17.593], [9.592, 3.542, 12.464], [6.369, 3.029, 17.88], [6.016, 0.628, 15.31], [1.962, 9.652, 13.974], [8.884, 2.48, 19.352], [9.021, 7.217, 19.159], [4.603, 10.057, 19.557], [5.006, 7.424, 11.475], [6.15, 3.631, 14.983], [8.7, 10.28, 11.41], [1.234, 0.645, 12.544], [3.914, 1.694, 19.033], [2.883, 5.993, 13.826], [8.884, 7.527, 14.662], [7.558, 8.168, 18.181], [8.428, 1.051, 16.538], [7.097, 5.818, 12.105], [10.424, 6.62, 15.515], [2.473, 1.372, 17.412], [1.416, 0.416, 15.685], [1.139, 4.174, 12.676], [2.35, 10.074, 18.773], [2.712, 4.77, 16.857], [1.684, 6.468, 17.982]]}, "run_times": ["melt and quench of 2 cells with the learned potential PET-MAD, 64 runs (170 atoms): 2,748 to 5,863 s each on 4 vCPUs (AMD EPYC, Intel Xeon).", "r²SCAN relaxation in VASP, 128 runs (170 atoms): 1,240 to 6,112 s each on 16 vCPUs (AMD EPYC, Intel Xeon).", "HSE06 single point in VASP, 4 runs (170 atoms): 1,778 to 3,280 s each on 16 vCPUs (AMD EPYC)."]}